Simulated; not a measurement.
{"formula": "Sc4InN2S", "space_group": "P-6m2", "property": "Bader charges", "method": {"name": "r²SCAN, with Bader's analysis of the density", "program": "our DFT code", "known_error": "In our tests on over 100 crystals, our DFT code's and VASP's mean charges of an element differed by 0.01 e in the median, and by about 0.3 e at most, in perchlorates, where our DFT code's match a calculation with all the electrons."}, "notes": ["Sites are numbered by element in the order of the structure's list, and are given only where an element's atoms differ by 0.05 e or more.", "A Bader charge is not an oxidation state: in a salt it's usually smaller, and in an alloy it also counts how the atoms share the space.", "Our own script averages the atoms' charges, and gives any maximum of the density on a bond between two like atoms of a non-metal or metalloid to those atoms.", "Electrons between the atoms, as in an electride, count as an atom's unless the density has a maximum there."], "values": {"mean_charges_e": {"Sc": 1.66, "In": -1.18, "N": -2.02, "S": -1.42}, "charges_of_unlike_sites_e": {"Sc1": 1.72, "Sc2": 1.59}, "mean_basin_volumes_Å3": {"Sc": 10.4, "In": 32.1, "N": 15.3, "S": 22.0}}, "structure": {"cell": {"a": 3.317, "c": 13.254}, "sites": [["Sc", "2g", 0, 0, 0.3672], ["Sc", "2h", "1/3", "2/3", 0.1872], ["In", "1a", 0, 0, 0], ["N", "2i", "2/3", "1/3", 0.2774], ["S", "1d", "1/3", "2/3", 0.5]], "relaxed_in": "r²SCAN", "starting_structure": "a calculated one from the Open Quantum Materials Database"}, "ground_state": {"method": "r²SCAN", "program": "our DFT code", "energy_above_hull_meV_per_atom": 40, "magnetic_order": "none"}, "run_times": {"this_property": ["Our DFT code, r²SCAN single point with Bader charges (8 atoms, 900 k-points): 23 s on 4 vCPUs (AMD EPYC)."]}}